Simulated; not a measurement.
{"formula": "SrAgScSe2S", "space_group": "Cmcm", "property": "relaxed structure and formation energy", "method": {"name": "r²SCAN", "program": "dft", "known_error": "On compounds other than oxides and halides in our tests, it missed measured formation enthalpies by 0.06 eV per atom and volumes by 1.6% on average. Its competing phases and elements may have used one too. Put on one zero, their energies agreed within 0.13 meV per atom in nine of ten, but about one magnetic run in fifty ended in another state."}, "notes": ["A learned potential took the relaxation's first steps, and DFT finished it. No distortion of lower symmetry was looked for, except any that an order of spins or orbitals brings, so the crystal may be unstable against one.", "The hull is built from a list of measured and predicted phases of these elements, in the same method. Most of those were relaxed by a learned potential and then loosely by DFT, which in a few left the potential's cell as it was.", "In our tests the cohesive energies of 22 transition metals missed by 0.4 eV per atom on average, and a compound carries its elements' errors in proportion.", "Our list of phases has no other structure of this formula, so none was compared.", "r²SCAN puts Cu's and Ag's filled d levels too high, so such a compound's gap is typically 0.6 to 1.1 eV too narrow, and can close."], "values": {"formation_energy_eV_per_atom": -1.65, "energy_above_hull_meV_per_atom": 68, "cohesive_energy_eV_per_atom": 4.43, "band_gap_eV": 1.34, "gap_is_direct": false, "least_direct_gap_eV": 1.56, "density_g_per_cm3": 5.16, "volume_Å3_per_atom": 23.08, "magnetic_order": "none", "dimensions_of_bonding": 3, "is_polar": false, "nearest_neighbours_Å": {"Ag–S": 2.49, "Ag–Se": 2.56, "Sc–S": 2.76, "Sr–S": 3.0}, "neighbours": {"Ag": "2 S at 2.49 Å, 2 Se at 2.56 Å and 4 Sc at 3.27 Å [AgS₂Se₂ tetrahedron]", "Sr": "2 S at 3.00 Å (85° apart) and 6 Se at 3.31 Å", "Sc": "2 S at 2.76 Å, 4 Se at 2.79 Å and 4 Ag at 3.27 Å [ScS₂Se₄ octahedron, angles 84 to 96°]", "Se": "1 Ag at 2.56 Å, 2 Sc at 2.79 Å and 3 Sr at 3.31 Å", "S": "2 Ag at 2.49 Å (109° apart), 2 Sc at 2.76 Å and 2 Sr at 3.00 Å"}, "shortest_distances_of_other_pairs_Å": {"Ag–Sr": 3.66}, "lowest_mixture_of_other_formulas": [{"formula": "SrSc2S4", "space_group": "Pnma", "share_of_atoms": 0.292, "formation_energy_eV_per_atom": -2.312, "structure_is_from": "the Materials Project"}, {"formula": "SrSc2Se4", "space_group": "Pnma", "share_of_atoms": 0.292, "formation_energy_eV_per_atom": -2.106, "structure_is_by_analogy": true}, {"formula": "Ag2Se", "space_group": "P2_12_12_1", "share_of_atoms": 0.25, "formation_energy_eV_per_atom": -0.132, "structure_is_from": "the Materials Project"}, {"formula": "SrSe", "space_group": "Fm-3m", "share_of_atoms": 0.167, "formation_energy_eV_per_atom": -2.376, "structure_is_from": "the Materials Project"}], "energy_above_that_mixture_meV_per_atom": 68}, "structure": {"cell": {"a": 4.052, "b": 13.466, "c": 10.151}, "sites": [["Ag", "4c", 0, 0.4721, 0.25], ["Sr", "4c", 0, 0.744, 0.25], ["Sc", "4a", 0, 0, 0], ["Se", "8f", 0, 0.3619, 0.0443], ["S", "4c", 0, 0.0802, 0.25]], "relaxed_in": "r²SCAN", "before_relaxation": {"source": "a calculated one from the Open Quantum Materials Database", "space_group": "Cmcm", "cell": {"a": 4.061, "b": 13.53, "c": 10.195}, "sites": [["Ag", "4c", 0, 0.471, 0.25], ["Sr", "4c", 0, 0.7439, 0.25], ["Sc", "4a", 0, 0, 0], ["Se", "8f", 0, 0.3612, 0.0434], ["S", "4c", 0, 0.0805, 0.25]]}}, "notes_on_the_results": {"notes": ["Through its 2 Se and 2 S, Ag shares edges with 3 Sr and 4 Sc, and corners with 2 Ag (Ag–S–Ag 109°) and 4 Sr. Through its 6 Se and 2 S, Sr shares faces with 2 Sr, edges with 3 Ag, 4 Sr and 6 Sc, and corners with 4 Ag and 4 Sc. Through its 4 Se and 2 S, Sc shares edges with 4 Ag, 6 Sr and 2 Sc, and corners with 4 Sr and 2 Sc (Sc–S–Sc 134°).", "The formation energy is relative to fcc Ag, fcc Sr (ferromagnetic in r²SCAN, unlike the real metal; the moments lower that metal by about 8 meV per Sr atom), hcp Sc (ferromagnetic in r²SCAN, unlike the real metal; the moments lower that metal by about 40 meV per Sc atom), trigonal Se and orthorhombic S₈.", "No moments survive from a start with parallel spins.", "The band gap is indirect, from Γ to the zone-boundary point k = (0, 1, 0). The least direct gap lies at Γ. Here k is in the reciprocal axes of the conventional cell."]}, "run_times": {"relaxation_and_ground_state": ["The learned potential PET-MAD, first guess at the structure, which DFT may not use (12 atoms): 10 s on 4 vCPUs (Intel Xeon).", "r²SCAN single point, 2 runs (12 atoms): 17 s (48 k-points, spin-polarised) and 18 s (144 k-points) on 4 vCPUs (AMD EPYC).", "r²SCAN relaxation (12 atoms, 48 k-points, 6 steps): 22 s on 4 vCPUs (AMD EPYC).", "r²SCAN single point with band energies (12 atoms, 48 k-points, bands at 66 k-points): 10 s on 16 vCPUs (AMD EPYC).", "r²SCAN single point with band energies (12 atoms, 48 k-points, bands at 22 k-points): 16 s on 4 vCPUs (AMD EPYC).", "Together these used 8.2 vCPU-minutes."]}}